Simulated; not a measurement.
{"step": "Ni(CH2CHCH2)(Cp)* → Ni(Cp)* + CH2CHCH2*", "covered_by": "(Cp)*, 3 in the cell, or 1.9 a nm²", "abbreviations": {"Cp": "cyclopentadienyl, C5H5"}, "face": "NiSi(111)", "about": "Part of a network of reactions for the thermal atomic layer deposition of NiSi on itself. The slab was cut from the crystal at rev-vdW-DF2's lattice (a = 5.156, b = 3.364, c = 5.600 Å), and is 8.2 Å thick, with its lowest 57% of atoms held and Ni and Si outermost. In rev-vdW-DF2 it had the lowest surface energy, by only 1 to 3%, of 39 endings of 9 low-index faces that aren't polar, each in its smallest cell, at chemical potentials midway between those of the film's equilibria with its two neighbouring solids. In rev-vdW-DF2's tests of this slab with Cl, CO and an adatom, a finer k-mesh than the energies' moved an energy of adsorption by up to 0.01 eV (0.8%), a wider cell (where the site was the same) by 0.009 eV (0.7%), and more held layers by 0.03 eV (2.3%), where the percentages are of those energies' mean size.", "method": "Plane-wave PAW DFT in our DFT code. rev-vdW-DF2 made the structures and vibrations, from starts that learned potentials proposed, and r²SCAN+rVV10, optB88-vdW and RPBE are single points on those structures. optB88-vdW is close kin to rev-vdW-DF2, so their agreement shows little. RPBE has no dispersion, so it binds large fragments too weakly, to the slab and to each other. A star marks what is adsorbed. Energies are electronic, with no zero-point energy unless they say so. PET-MAD ran with D3 dispersion. The slab is Ni56Si64, with its lowest 68 atoms held, in a cell of 1.54 nm² by 27.5 Å, with a dipole correction. Its k-mesh is 2×2 shifted for structures and 3×3 shifted for energies, which are extrapolated from a Gaussian smearing of 0.2 eV. Each energy had a search for lower electronic states. rev-vdW-DF2's also tested for a magnet, and the other methods have spin only where it found one. In a bond or a structure the slab's atoms are marked (s) and the layer's (l), and z is from the slab's highest atom under the layer alone. Atoms count as bonded within 1.22 times the sum of their covalent radii plus 0.1 Å, and hollows of different stacking aren't told apart. Wavenumbers are with the slab held still, so by the reduced mass the stretch of a bond to one of its atoms is too low, by up to about half where that atom is much the lighter. The layer is held still too, so the stretch of a heavy atom's bond to one of its light atoms can be several times too low. The layer's copies are spectators, and whatever the equation names is added to them. Every structure has that same count, which stay whole on the slab but are arranged anew, and its energy is taken against the layer alone, as its own search arranged it, which needn't be the lowest way. What is added can squeeze the spectators into the rest of a small cell, which can cost more than on a wide face at this coverage. Only a metal atom that is added, bare or in a complex, may bond to spectators, and not if one of its ligands is their like. Any other bond to one counts as another species, and so as another step. Whether such a layer would form, or last at a process's temperature, isn't tested here. Each reactant and product is at its lowest found, in a cell of its own with the whole layer. But Ni(CH2CHCH2)(Cp)* was sought by landing the free molecule, so a lower form may lie behind a barrier. A path may pass through such a form, and the values still count from the given one.", "the_layer_alone_in_rev-vdW-DF2": {"copies_by_their_bonds": {"C to 1 Si (×3)": 3}}, "search": "The learned potential PET-MAD began 32 scans, tried tops in 112 further arrangements of the spectators, and refined the lowest. DFT tried 1 of its lowest paths, and a lower one may exist. Moves between sites, of the spectators too, are taken to be faster than the step.", "known_errors": ["Against 15 barriers of small molecules on Ru, Rh, Ir and NiAl, derived from measurements (three are those of functionals that match molecular beams, one of them RPBE), the mean absolute error was 0.41 eV (46% of the mean size) in rev-vdW-DF2, 0.50 (55%) in r²SCAN+rVV10, 0.35 (39%) in optB88-vdW and 0.16 (18%) in RPBE. On average rev-vdW-DF2 put the 7 from the gas 0.56 eV (77%) too low, the 5 splittings on the surface 0.29 eV (31%) too low and the 3 recombinations 0.28 eV (22%) too high. In rev-vdW-DF2, 29 differences between them of over 0.2 eV (0.87 on average) were 58% off, and 86% had the right sign. So rev-vdW-DF2 missed our pass mark (0.2 eV and 25%, with differences under 50% off and 85% right in sign). RPBE met it. Trends between faces are barely tested. No measured case had a halogen, a precursor or a large ligand, or was on Mo or a silicide.", "In all 26 whole reactions that were checked against tabulated enthalpies (of metal halides, carbonyls and RuO₄), all four methods put the way from the gaseous precursor to the film too far uphill, by a mean 1.6 to 1.9 eV a molecule (47% to 57% of the mean size). Their spread doesn't show this error, and how it's shared among the steps is unknown.", "That check is of clean faces. Among spectators only two values were checked, water's binding among O on Ru and CO's barrier to burning among O on Rh (with 0.44 of a layer, against the measured 0.5), and the mean absolute error was 0.18 eV (20% of the mean size) in rev-vdW-DF2, 0.33 (37%) in r²SCAN+rVV10, 0.18 (21%) in optB88-vdW and 0.27 (30%) in RPBE. These are too few for a pass.", "A lower arrangement may exist. A fragment that is no step's reactant has seldom had such a start.", "Of 161 random states and tops on covered faces, a search twice as long from another seed found one lower by over 0.1 eV for 29 (18%), by 1.12 eV at most, and only a higher one for 25. It found one for 1 of the 2 that had none.", "In 14 random cases with no spin in the narrower cells, VASP's r²SCAN+rVV10 gave the saddles' heights over their two ends within 0.008 eV of this program's on average (1.0% of their mean size), and 0.04 eV at worst."], "outcome": "The top is a saddle that was converged on DFT's forces, with a negative curvature along its mode. DFT relaxations from its two sides gave the structures before and after it. Those could stop at 0.05 eV/Å, so either may be a shelf and no true minimum. It's the highest point of a path of several stages, not all of which DFT followed. The reactants are still whole on both sides of this saddle, so it only changes how they're bound. A further search went on from there towards the products, and its top lies 0.19 eV lower in rev-vdW-DF2.", "top_above_the_reactants_eV": {"clean": {"rev-vdW-DF2": 0.48, "r²SCAN+rVV10": 0.49, "optB88-vdW": 0.48, "RPBE": 0.43}}, "top_above_the_free_molecule_eV": {"clean": {"rev-vdW-DF2": -1.44, "r²SCAN+rVV10": -1.66, "optB88-vdW": -1.56, "RPBE": -0.14}}, "entrance": "PET-MAD pressed the molecule through the layer onto the slab and lifted it off in several ways, and DFT relaxed only the highest point of the lowest one or two, with the height of its centre held and springs that keep its bonds from stretching far, which can raise it. A point whose layer then moved by over 0.8 Å is passed over, so the easiest way in may be lower. It lay 4.2 Å from the slab, and at -0.37 eV against the free molecule in rev-vdW-DF2. So no clear barrier over the gas was seen, but the potential may hide one further in. The layer moved by up to 0.6 Å in that relaxation, so a point further in may lie higher.", "rates": {"about": "By transition-state theory, at kT/h over the highest in free energy of the top and the two sides, with no tunnelling, diffusion or count of equivalent paths. Where two fragments meet, a constant is per site, and is to be multiplied by both coverages. The adsorbate's atoms vibrate harmonically on a rigid slab, with imaginary modes and those under 50 cm⁻¹ raised to that, which understates the entropy of what is loosely bound. They leave out the layer's own vibrations and the entropy of its arrangements. The products apart have no energy here, so no rise to them is counted.", "°C": [200, 300, 400], "from_the_gas": {"about": "Of an ideal gas that is trapped at every collision, and then either leaves or takes this step, on 15 sites a nm². It assumes a free way to where the path begins, which may be a ready hole in the layer, so the real chance may be orders of magnitude lower.", "collisions_per_site_and_s_at_10_Pa": [6300.0, 5700.0, 5300.0], "log10_chance_per_collision_if_the_way_in_is_free": {"rev-vdW-DF2": [0.0, 0.0, 0.0], "r²SCAN+rVV10": [0.0, 0.0, 0.0], "optB88-vdW": [0.0, 0.0, 0.0], "RPBE": [-5.1, -5.1, -5.1], "range": [5.1, 5.1, 5.1], "range_without_RPBE": [0.0, 0.0, 0.0]}}}, "in_rev-vdW-DF2": {"apart": {"Ni(CH2CHCH2)(Cp)*": "Ni to 1 Si; C to 1 Si"}, "along_the_path": {"before": {"eV_against_the_top_on_the_structures_mesh": -0.04, "parting_Ni1–C7_Å": 2.14, "bonded": "Ni to 2 Si; C to 1 Si"}, "top": {"eV_against_the_top_on_the_structures_mesh": 0.0, "parting_Ni1–C7_Å": 2.13, "bonded": "Ni to 2 Si; C to 1 Si"}, "after": {"eV_against_the_top_on_the_structures_mesh": -0.32, "parting_Ni1–C7_Å": 2.19, "bonded": "Ni to 3 Si; C to 1 Si"}}, "at_the_top": {"bonds_to_the_slab_Å": {"Ni1–Si(s)": [2.25, 2.3], "C2–Si(s)": [1.92]}, "own_bonds_Å": {"Ni1–C5": 2.18, "C2–C5": 1.5, "Ni1–C7": 2.13, "C5–C7": 1.38, "C10–C12": 1.41, "Ni1–C14": 2.15, "C12–C14": 1.42, "Ni1–C16": 2.24, "C14–C16": 1.43, "C10–C18": 1.4, "C16–C18": 1.43}, "bader_charge_e": -1.04, "bader_charges_e": {"Ni1": 0.09, "C2": -0.61, "C5": -0.08, "C7": -0.14, "C10": -0.06, "C12": -0.07, "C14": -0.17, "C16": -0.16, "C18": -0.07}, "work_function_eV": {"the_layer_alone": 3.72, "with_it": 4.17}, "wavenumbers_cm-1": "33i 76 83 93 98 132 145 147 167 180 225 260 307 354 401 526 573 584 653 688 704 719 729 797 812 814 857 868 888 918 1006 1013 1033 1046 1063 1086 1116 1178 1248 1251 1309 1336 1369 1380 1410 1433 1507 2899 2986 3001 3037 3081 3098 3106 3111 3112 3129", "to_the_nearest_spectators_Å": ["H15–H(l) 2.01", "H19–H(l) 2.06", "H3–H(l) 2.13"]}}, "notes": ["Some of the clean face's values are from a cell of another width.", "The two faces' tops are bound in unlike ways, so their difference includes a change of path."], "run_times": ["a search for a fragment's layers with the learned potential PET-MAD (200 atoms): 3,803 s on 16 vCPUs (AMD EPYC).", "anneals by molecular dynamics, and relaxations with a learned potential, and not DFT (150 atoms): 98 s on one shared H100.", "relaxations with a learned potential, and not DFT (150 atoms): 2 s on one shared H100.", "rev-vdW-DF2 relaxation of a slab in our DFT code, 4 runs (150 atoms): 101 to 175 s each on 16 vCPUs (AMD EPYC).", "rev-vdW-DF2 single point on a slab in our DFT code, with a search for lower electronic states, 3 runs (150 to 169 atoms): 179 to 709 s each on 16 vCPUs (AMD EPYC, Intel Xeon).", "a search for a fragment's poses with the learned potential PET-MAD (139 atoms): 1,915 s on 16 vCPUs (Intel Xeon).", "a search for a step's saddles with the learned potential PET-MAD, 3 runs (139 to 169 atoms): 1,063 to 4,045 s each on 16 vCPUs (AMD EPYC).", "a search for a fragment's poses among spectators with the learned potential PET-MAD (169 atoms): 4,099 s on 16 vCPUs (Intel Xeon).", "rev-vdW-DF2 search for a saddle and its ends in our DFT code, with the learned potential PET-MAD choosing the steps, 2 runs (169 atoms): 1,030 to 2,196 s each on 16 vCPUs (AMD EPYC, Intel Xeon).", "r²SCAN+rVV10 single point on a slab in our DFT code, with a search for lower electronic states, 2 runs (150 to 169 atoms): 307 s each on 16 vCPUs (AMD EPYC).", "optB88-vdW single point on a slab in our DFT code, with a search for lower electronic states, 2 runs (150 to 169 atoms): 88 to 135 s each on 16 vCPUs (AMD EPYC, Intel Xeon).", "RPBE single point on a slab in our DFT code, with a search for lower electronic states, 2 runs (150 to 169 atoms): 64 to 239 s each on 16 vCPUs (AMD EPYC, Intel Xeon).", "rev-vdW-DF2 force constants of an adsorbate by finite differences in our DFT code, 4 runs (169 atoms): 1,019 to 2,497 s each on 16 vCPUs (AMD EPYC, Intel Xeon)."]}